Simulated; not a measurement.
{"formula": "Li6Mn2O5F2", "space_group": "P1", "property": "relaxed structure and formation energy", "method": {"name": "r²SCAN+U (U = 1.7 eV on Mn)", "program": "dft", "known_error": "On oxides and halides with a U in our tests, it missed measured formation enthalpies by 0.03 eV per atom and volumes by 1% on average. Its competing phases and elements may have used any of our builds. Put on one zero, their energies agreed within 0.13 meV per atom in nine of ten, but about one magnetic run in fifty ended in another state."}, "notes": ["The hull is built from a list of measured and predicted phases of these elements, in the same method. Most of those were relaxed by a learned potential and then loosely by DFT, which in a few left the potential's cell as it was.", "The energies of the metals with a U, and of O₂, F₂ and Cl₂, each have a shift that is fitted to measured formation enthalpies.", "In our tests on fluorides of Cr and Co, the method favoured the metal's higher valence by about 0.2 eV per metal atom, which bears on the energy above the hull.", "A label such as Li1 counts that element's sites, in the structure's order.", "The formation energy is relative to bcc Li, Mn's fitted energy, O₂'s fitted energy and F₂'s fitted energy.", "In our tests on oxides, the gap in r²SCAN with a U missed measured ones by 0.5 eV on average, and was about as often too wide as too narrow.", "r²SCAN+U can choose the wrong magnetic order, or give one to a crystal that really has none."], "caution": "Some of these results are doubtful; see the notes after them.", "structure": {"cell": {"a": 5.718, "b": 5.715, "c": 9.758, "alpha": 92.75, "beta": 97.09, "gamma": 117.73}, "sites": [["Li", "1a", 0, 0, 0], ["Li", "1a", -0.0179, 0.7121, 0.512], ["Li", "1a", 0.1413, 0.5526, 0.7309], ["Li", "1a", 0.1845, 0.3444, 0.2227], ["Li", "1a", 0.4044, 0.6788, 0.5367], ["Li", "1a", 0.4271, 0.1592, 0.5083], ["Li", "1a", 0.4647, 0.9825, 0.0129], ["Li", "1a", 0.5096, 0.5051, 0.0315], ["Li", "1a", 0.6677, 0.5303, 0.7078], ["Li", "1a", 0.6996, 0.1076, 0.7229], ["Li", "1a", 0.7312, 0.3412, 0.2246], ["Li", "1a", 0.7424, 0.8981, 0.2194], ["Mn", "1a", 0.1892, 0.0706, 0.7543], ["Mn", "1a", 0.2339, 0.8618, 0.2503], ["Mn", "1a", 0.9273, 0.1874, 0.4837], ["Mn", "1a", 0.9859, 0.4806, 0.9899], ["O", "1a", 0.0716, 0.0114, 0.3674], ["O", "1a", 0.0436, 0.2565, 0.8569], ["O", "1a", 0.1077, 0.7945, 0.8788], ["O", "1a", 0.2632, 0.3338, 0.6178], ["O", "1a", 0.3189, 0.8946, 0.6452], ["O", "1a", 0.3629, 0.6883, 0.1318], ["O", "1a", 0.5914, 0.0554, 0.357], ["O", "1a", 0.8094, 0.3736, 0.5937], ["O", "1a", 0.8478, 0.1865, 0.093], ["O", "1a", 0.8921, 0.6792, 0.1257], ["F", "1a", 0.1217, 0.5347, 0.3757], ["F", "1a", 0.3675, 0.2051, 0.1238], ["F", "1a", 0.5808, 0.3533, 0.8688], ["F", "1a", 0.7672, 0.8358, 0.6126]], "relaxed_in": "r²SCAN+U (U = 1.7 eV on Mn)", "before_relaxation": {"source": "a calculated one from the Materials Project", "space_group": "P1", "cell": {"a": 5.83, "b": 5.84, "c": 9.856, "alpha": 92.72, "beta": 97.59, "gamma": 117.97}, "sites": [["Li", "1a", 0, 0, 0], ["Li", "1a", 0.0008, 0.7309, 0.5122], ["Li", "1a", 0.1689, 0.5761, 0.7315], ["Li", "1a", 0.1784, 0.3343, 0.2264], ["Li", "1a", 0.435, 0.723, 0.5238], ["Li", "1a", 0.4449, 0.18, 0.5107], ["Li", "1a", 0.4616, 0.9831, 0.0114], ["Li", "1a", 0.4811, 0.4882, 0.0191], ["Li", "1a", 0.713, 0.565, 0.7189], ["Li", "1a", 0.722, 0.1352, 0.7295], ["Li", "1a", 0.7371, 0.3431, 0.2262], ["Li", "1a", 0.7404, 0.8905, 0.2222], ["Mn", "1a", 0.2072, 0.0886, 0.7545], ["Mn", "1a", 0.2374, 0.8642, 0.2516], ["Mn", "1a", 0.9438, 0.2014, 0.4877], ["Mn", "1a", 0.9923, 0.4881, 0.9938], ["O", "1a", 0.0841, 0.0253, 0.3672], ["O", "1a", 0.0879, 0.2928, 0.865], ["O", "1a", 0.1026, 0.8037, 0.8749], ["O", "1a", 0.2813, 0.3527, 0.6181], ["O", "1a", 0.3391, 0.9141, 0.6468], ["O", "1a", 0.3613, 0.6899, 0.1306], ["O", "1a", 0.5915, 0.0329, 0.3663], ["O", "1a", 0.828, 0.393, 0.5944], ["O", "1a", 0.8444, 0.1827, 0.0906], ["O", "1a", 0.8929, 0.6814, 0.1262], ["F", "1a", 0.1095, 0.5344, 0.3717], ["F", "1a", 0.3731, 0.208, 0.1291], ["F", "1a", 0.6011, 0.3531, 0.8675], ["F", "1a", 0.7889, 0.8578, 0.6184]]}}, "values": {"formation_energy_eV_per_atom": -2.33, "energy_above_hull_meV_per_atom": 85, "band_gap_eV": 1.88, "gap_is_direct": false, "least_direct_gap_eV": 1.94, "density_g_per_cm3": 3.22, "volume_Å3_per_atom": 9.27, "magnetic_order": "ferrimagnetic", "kind_of_order_is_decided_in_this_method": true, "net_moment_μB_per_formula_unit": 0.0, "dimensions_of_bonding": 3, "is_polar": true, "nearest_neighbours_Å": {"Li–F": 1.86, "Li–O": 1.86, "Mn–O": 1.86}, "neighbours": {"Li1": "4 O at 1.92 to 2.14 Å and 1 F at 2.05 Å [LiO₄F square pyramid]", "Li2": "3 O (1 at 1.97, 1 at 1.98 and 1 at 2.18 Å) and 2 F at 2.00 and 2.08 Å [LiO₃F₂ square pyramid]", "Li3, Li6 and Li12": "5 O at 1.97 to 2.08 Å [distorted LiO₅ square pyramid]", "Li4": "2 F at 1.90 and 1.97 Å and 3 O (1 at 1.95, 1 at 2.05 and 1 at 2.32 Å) [LiF₂O₃ square pyramid]", "Li5": "3 O (1 at 1.86, 1 at 2.00 and 1 at 2.74 Å), 2 F at 1.87 and 1.94 Å and 5 Li at 2.49 to 2.72 Å [1 more O at 3.16 Å]", "Li7": "2 F at 1.94 and 2.47 Å and 3 O (1 at 1.97, 1 at 1.99 and 1 at 2.05 Å) [LiF₂O₃ square pyramid]", "Li8": "2 F at 1.86 and 1.95 Å, 3 O (1 at 1.92, 1 at 2.00 and 1 at 2.67 Å) and 3 Li (1 at 2.53, 1 at 2.59 and 1 at 2.68 Å)", "Li9": "3 O (1 at 1.87, 1 at 2.09 and 1 at 2.56 Å), 2 F at 1.90 Å and 3 Li (1 at 2.52, 1 at 2.53 and 1 at 2.55 Å)", "Li10": "3 O (1 at 1.95, 1 at 1.96 and 1 at 2.00 Å) and 2 F at 2.05 and 2.32 Å [LiO₃F₂ square pyramid]", "Li11": "3 O (1 at 1.88, 1 at 2.05 and 1 at 2.06 Å) and 2 F at 1.95 and 2.26 Å [LiO₃F₂ square pyramid]", "Mn1, Mn2 and Mn3": "4 O at 1.86 to 1.99 Å and 2 F at 2.17 to 2.35 Å [MnO₄F₂ octahedron, uneven bonds, angles 85 to 97°]", "Mn4": "5 O at 1.89 to 2.17 Å and 1 F at 2.23 Å [MnO₅F octahedron, uneven bonds, angles 80 to 105°]", "O1": "2 Mn at 1.95 and 1.97 Å and 4 Li at 2.04 to 2.32 Å", "O2, O3 and O7": "2 Mn at 1.94 to 2.02 Å and 4 Li (3 at 1.97 to 2.06 and 1 at 2.56 to 2.74 Å)", "O4 and O10": "2 Mn at 1.94 to 1.99 Å and 4 Li at 2.00 to 2.14 Å", "O5, O8 and O9": "5 Li at 1.86 to 2.02 Å and 1 Mn at 1.86 to 1.89 Å", "O6": "2 Mn at 1.91 and 2.17 Å and 4 Li at 1.92 to 2.05 Å", "F1": "4 Li at 1.94 to 2.26 Å and 2 Mn at 2.17 Å", "F2": "5 Li at 1.86 to 2.05 Å and 1 Mn at 2.24 Å", "F3": "4 Li (2 at 1.90 to 1.95 and 2 at 2.32 to 2.47 Å) and 2 Mn at 2.17 and 2.23 Å", "F4": "4 Li at 1.87 to 2.05 Å and 2 Mn at 2.30 and 2.35 Å"}, "shortest_distances_of_other_pairs_Å": {"Li–Mn": 2.72, "Mn–Mn": 2.99}, "lowest_mixture_of_other_formulas": [{"formula": "LiMnO2", "space_group": "P2_1/c", "share_of_atoms": 0.533, "formation_energy_eV_per_atom": -2.177, "structure_is_by_analogy": true}, {"formula": "LiF", "space_group": "Fm-3m", "share_of_atoms": 0.267, "formation_energy_eV_per_atom": -3.182, "structure_is_from": "the Materials Project"}, {"formula": "Li2O", "space_group": "Fm-3m", "share_of_atoms": 0.2, "formation_energy_eV_per_atom": -2.031, "structure_is_from": "the Materials Project"}], "energy_above_that_mixture_meV_per_atom": 85}, "notes_on_the_results": {"notes": ["DFT reaches this structure both by itself and after a learned potential has taken the relaxation's first steps. No distortion of lower symmetry was looked for, except any that an order of spins or orbitals brings, so the crystal may be unstable against one.", "Through its 3 to 5 O and 0 to 2 F, each Li shares edges with 4 to 5 Li and 3 to 4 Mn, and corners with 6 to 9 Li (Li–O/F–Li 85 to 179°) and 0 to 3 Mn. Through their 4 O and 2 F, Mn1 to Mn3 each share edges with 11 Li and 1 Mn, and corners with 3 Li and 3 Mn (Mn–O/F–Mn 156 to 176°). Through its 5 O and 1 F, Mn4 shares edges with 11 Li and 1 Mn, and corners with 3 Li and 3 Mn (Mn–O/F–Mn 156 to 173°).", "The LiMnO₂ in the mixture lies 10 meV per atom below a measured form, which is in space group Pmmn (COD 4001898).", "No other structure of this formula was found to lie lower.", "Its opposed Mn moments are equal, as in an antiferromagnet, and it counts as ferrimagnetic only because no symmetry relates their sites.", "Occupations of the d shells' natural orbitals, out of 1 for each spin, with U = 1.7 eV on Mn: Mn1, majority 1.00 × 3, 0.98, 0.46 and minority 0.26, 0.11, 0.10 × 2, 0.07; Mn2, majority 1.00 × 2, 0.99, 0.98, 0.46 and minority 0.26, 0.11 × 2, 0.09, 0.08; Mn3, majority 1.00 × 3, 0.98, 0.47 and minority 0.26, 0.11, 0.10, 0.09, 0.07; Mn4, majority 1.00 × 3, 0.98, 0.46 and minority 0.25, 0.14, 0.10, 0.08, 0.07.", "The electrons with a U may settle in several states, and this is the lowest that a search found in this cell.", "The band gap is indirect, from the zone-boundary point k = (0, 0, 0.5) to a point near k = (0.33, −0.57, 0). Both edges of the gap belong to the spin of the negative moments. The least direct gap within one spin lies at the zone-boundary point k = (0, 0, 0.5). Here k is in the reciprocal axes of the conventional cell."]}, "run_times": {"relaxation_and_ground_state": ["The learned potential PET-OMat, first guess at the structure, which DFT may not use (30 atoms): 12 s on 4 vCPUs (AMD EPYC).", "r²SCAN+U single point, 52 runs (spin-polarised): from 6 s (30 atoms, 24 k-points, light settings) to 3.1 min (60 atoms, 84 k-points) on 16 vCPUs, summing to 13 min.", "r²SCAN+U search for the lowest filling of the orbitals, 3 runs (30 atoms, 12 k-points, spin-polarised, light settings): 25 to 63 s each on 4 vCPUs (AMD EPYC), summing to 2.5 min.", "r²SCAN+U relaxation, 4 runs (spin-polarised): from 18 s to 38 s (both of those: 30 atoms, 32 k-points, 6 steps) on 16 vCPUs, summing to 2.0 min.", "r²SCAN+U single point with band energies, 2 runs (30 atoms, 168 k-points, spin-polarised): 34 s (bands at 22 k-points) and 49 s (bands at 146 k-points) on 16 vCPUs (AMD EPYC).", "Together these used 4.6 vCPU-hours."]}}